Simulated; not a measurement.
{"step": "O3* → O2* + O*", "covered_by": "(Cp)*, 3 in the cell, or 1.9 a nm²", "abbreviations": {"Cp": "cyclopentadienyl, C5H5"}, "face": "Ru(0001)", "about": "Part of a network of reactions for the thermal atomic layer deposition of Ru on itself. The slab was cut from the crystal at rev-vdW-DF2's lattice (a = 2.711, c = 4.276 Å), and is 6.4 Å thick, with its lowest 50% of atoms held. In rev-vdW-DF2's tests of this slab with Cl, CO and an adatom, a finer k-mesh than the energies' moved an energy of adsorption by up to 0.01 eV (0.5%), a wider cell (where the site was the same) by 0.01 eV (0.6%), and more held layers by 0.07 eV (3.3%), where the percentages are of those energies' mean size.", "method": "Plane-wave PAW DFT in our DFT code. rev-vdW-DF2 made the structures and vibrations, from starts that learned potentials proposed, and r²SCAN+rVV10, optB88-vdW and RPBE are single points on those structures. optB88-vdW is close kin to rev-vdW-DF2, so their agreement shows little. RPBE has no dispersion, so it binds large fragments too weakly, to the slab and to each other. A star marks what is adsorbed. Energies are electronic, with no zero-point energy unless they say so. PET-MAD ran with D3 dispersion. The slab is Ru100, with its lowest 50 atoms held, in a cell of 1.59 nm² by 22.5 Å, with a dipole correction. Its k-mesh is 2×2 shifted for structures and 3×3 shifted for energies, which are extrapolated from a Gaussian smearing of 0.2 eV. Each energy had a search for lower electronic states. rev-vdW-DF2's also tested for a magnet, and the other methods have spin only where it found one. In a bond or a structure the slab's atoms are marked (s) and the layer's (l), and z is from the slab's highest atom under the layer alone. Atoms count as bonded within 1.22 times the sum of their covalent radii plus 0.1 Å, and hollows of different stacking aren't told apart. Wavenumbers are with the slab held still, so by the reduced mass the stretch of a bond to one of its atoms is too low, by up to about half where that atom is much the lighter. The layer is held still too, so the stretch of a heavy atom's bond to one of its light atoms can be several times too low. The layer's copies are spectators, and whatever the equation names is added to them. Every structure has that same count, which stay whole on the slab but are arranged anew, and its energy is taken against the layer alone, as its own search arranged it, which needn't be the lowest way. What is added can squeeze the spectators into the rest of a small cell, which can cost more than on a wide face at this coverage. Only a metal atom that is added, bare or in a complex, may bond to spectators, and not if one of its ligands is their like. Any other bond to one counts as another species, and so as another step. Whether such a layer would form, or last at a process's temperature, isn't tested here. Each reactant and product is at its lowest found, in a cell of its own with the whole layer. But O3* was sought by landing the free molecule, so a lower form may lie behind a barrier. A path may pass through such a form, and the values still count from the given one.", "the_layer_alone_in_rev-vdW-DF2": {"copies_by_their_bonds": {"C to 1 Ru (×5)": 3}}, "search": "The learned potential PET-MAD began 18 scans and 40 guesses with the bonds half made, and refined the lowest. DFT tried 2 of its lowest paths, and a lower one may exist. Moves between sites, of the spectators too, are taken to be faster than the step.", "known_errors": ["Against 15 barriers of small molecules on Ru, Rh, Ir and NiAl, derived from measurements (three are those of functionals that match molecular beams, one of them RPBE), the mean absolute error was 0.41 eV (46% of the mean size) in rev-vdW-DF2, 0.50 (55%) in r²SCAN+rVV10, 0.35 (39%) in optB88-vdW and 0.16 (18%) in RPBE. On average rev-vdW-DF2 put the 7 from the gas 0.56 eV (77%) too low, the 5 splittings on the surface 0.29 eV (31%) too low and the 3 recombinations 0.28 eV (22%) too high. In rev-vdW-DF2, 29 differences between them of over 0.2 eV (0.87 on average) were 58% off, and 86% had the right sign. So rev-vdW-DF2 missed our pass mark (0.2 eV and 25%, with differences under 50% off and 85% right in sign). RPBE met it. Trends between faces are barely tested. No measured case had a halogen, a precursor or a large ligand, or was on Mo or a silicide.", "That check is of clean faces. Among spectators only two values were checked, water's binding among O on Ru and CO's barrier to burning among O on Rh (with 0.44 of a layer, against the measured 0.5), and the mean absolute error was 0.18 eV (20% of the mean size) in rev-vdW-DF2, 0.33 (37%) in r²SCAN+rVV10, 0.18 (21%) in optB88-vdW and 0.27 (30%) in RPBE. These are too few for a pass.", "A lower arrangement may exist. A fragment that is no step's reactant has seldom had such a start.", "Of 161 random states and tops on covered faces, a search twice as long from another seed found one lower by over 0.1 eV for 29 (18%), by 1.12 eV at most, and only a higher one for 25. It found one for 1 of the 2 that had none.", "In 14 random cases with no spin in the narrower cells, VASP's r²SCAN+rVV10 gave the saddles' heights over their two ends within 0.008 eV of this program's on average (1.0% of their mean size), and 0.04 eV at worst."], "outcome": "On the lowest proposed path DFT found no saddle, and its start relaxed straight to the products. The top is no stationary point: DFT relaxed it with its reacting coordinates held where PET-MAD's path was highest, and with springs on any other bond within the adsorbate that was about to part.", "top_above_the_free_molecule_eV": {"covered": {"rev-vdW-DF2": -3.76, "r²SCAN+rVV10": -4.17, "optB88-vdW": -3.89, "RPBE": -2.65, "range": "1.52 eV, 42% of their mean size (0.41 eV without RPBE)", "signs": "agree"}}, "top_above_the_products_eV": {"covered": {"rev-vdW-DF2": 2.95, "r²SCAN+rVV10": 3.12, "optB88-vdW": 2.94, "RPBE": 2.81, "range": "0.31 eV, 10% of their mean size (0.18 eV without RPBE)"}}, "entrance": "PET-MAD pressed the molecule through the layer onto the slab and lifted it off in several ways, and DFT relaxed only the highest point of the lowest one or two, with the height of its centre held and springs that keep its bonds from stretching far, which can raise it. A point whose layer then moved by over 0.8 Å is passed over, so the easiest way in may be lower. It lay 3.9 Å from the slab, and at -0.86 eV against the free molecule in rev-vdW-DF2. So no clear barrier over the gas was seen, but the potential may hide one further in. The layer moved by up to 0.6 Å in that relaxation, so a point further in may lie higher.", "rates": {"about": "By transition-state theory, at kT/h over the highest in free energy of the top and the two sides, with no tunnelling, diffusion or count of equivalent paths. Where two fragments meet, a constant is per site, and is to be multiplied by both coverages. The adsorbate's atoms vibrate harmonically on a rigid slab, with imaginary modes and those under 50 cm⁻¹ raised to that, which understates the entropy of what is loosely bound. They leave out the layer's own vibrations and the entropy of its arrangements. The reactants apart have no energy here, so no rise to them is counted.", "°C": [200, 300, 400], "backward": {"rev-vdW-DF2_zero_point_change_to_the_top_eV": -0.03, "rev-vdW-DF2_prefactor_over_the_top_at_300_°C_per_s": "1.0e+13", "log10_rate_constant_per_s": {"rev-vdW-DF2": [-18.1, -12.6, -8.8], "r²SCAN+rVV10": [-19.9, -14.2, -10.1], "optB88-vdW": [-18.0, -12.6, -8.7], "RPBE": [-16.7, -11.4, -7.8], "range": [3.2, 2.8, 2.3], "range_without_RPBE": [1.9, 1.6, 1.4]}}}, "in_rev-vdW-DF2": {"apart": {"O*": "O to 3 Ru", "O2*": "O to 1 Ru (×2)"}, "along_the_path": {"top": {"eV_against_the_top_on_the_structures_mesh": 0.0, "parting_O2–O3_Å": 1.5, "bonded": "O to 1 Ru (×3)"}, "after": {"eV_against_the_top_on_the_structures_mesh": -1.44, "parting_O2–O3_Å": 2.82, "bonded": "O to 1 Ru (×3)"}}, "at_the_top": {"bonds_to_the_slab_Å": {"O1–Ru(s)": [2.0], "O2–Ru(s)": [2.21], "O3–Ru(s)": [2.0]}, "own_bonds_Å": {"O1–O2": 1.5, "O2–O3": 1.5}, "bader_charge_e": -1.12, "bader_charges_e": {"O1": -0.48, "O2": -0.16, "O3": -0.48}, "work_function_eV": {"the_layer_alone": 3.97, "with_it": 4.17}, "wavenumbers_cm-1": "434i 100 139 184 285 363 469 502 595", "to_the_nearest_spectators_Å": ["O1–H(l) 2.53", "O3–H(l) 2.67", "O2–C(l) 3.11"], "structure_Å": "O1 0.00 0.00 1.83; O2 -1.33 0.69 1.94; O3 -1.10 2.17 1.86; Ru(s) 0.62 0.20 -0.06; Ru(s) -2.05 0.29 -0.11; Ru(s) -0.76 2.61 -0.06; H(l) 1.39 2.02 2.45; H(l) -1.40 4.74 2.52; C(l) -3.58 -1.46 2.11"}}, "notes": ["O3* has no energy on this layer, as no state was found in which both stay whole, with no bond between them that would count as another species.", "Some of the clean face's values are from a cell of another width."], "doubts": ["Some of these results are doubtful; see the notes after them."], "notes_on_the_results": {"doubts": ["In rev-vdW-DF2 3 of 4 starts of O2* didn't stay as they were. The lowest of those became 2 O*, 2.99 eV below the given state, which may be short-lived."]}, "run_times": ["a search for a fragment's layers with the learned potential PET-MAD (180 atoms): 3,117 s on 16 vCPUs (AMD EPYC).", "anneals by molecular dynamics, and relaxations with a learned potential, and not DFT (130 atoms): 112 s on one shared H100.", "relaxations with a learned potential, and not DFT (130 atoms): 1 s on one shared H100.", "rev-vdW-DF2 relaxation of a slab in our DFT code, 4 runs (130 atoms): 353 to 556 s each on 16 vCPUs (AMD EPYC).", "rev-vdW-DF2 single point on a slab in our DFT code, with a search for lower electronic states, 4 runs (130 to 133 atoms): 76 to 1,208 s each on 16 vCPUs (AMD EPYC).", "a search for a fragment's poses with the learned potential PET-MAD (103 atoms): 929 s on 16 vCPUs (AMD EPYC).", "a search for a step's saddles with the learned potential PET-MAD, 2 runs (103 to 133 atoms): 1,444 to 1,609 s each on 16 vCPUs (AMD EPYC, Intel Xeon).", "a search for a fragment's poses among spectators with the learned potential PET-MAD (133 atoms): 1,889 s on 16 vCPUs (Intel Xeon).", "rev-vdW-DF2 search for a saddle and its ends in our DFT code, with the learned potential PET-MAD choosing the steps (133 atoms): 892 s on 16 vCPUs (AMD EPYC).", "r²SCAN+rVV10 single point on a slab in our DFT code, with a search for lower electronic states, 2 runs (130 to 133 atoms): 433 to 1,025 s each on 16 vCPUs (AMD EPYC, Intel Xeon).", "optB88-vdW single point on a slab in our DFT code, with a search for lower electronic states, 2 runs (130 to 133 atoms): 126 to 132 s each on 16 vCPUs (AMD EPYC, Intel Xeon).", "RPBE single point on a slab in our DFT code, with a search for lower electronic states, 2 runs (130 to 133 atoms): 126 to 356 s each on 16 vCPUs (AMD EPYC, Intel Xeon).", "rev-vdW-DF2 force constants of an adsorbate by finite differences in our DFT code (133 atoms): 787 s on 16 vCPUs (AMD EPYC)."]}